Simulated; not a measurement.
{"formula": "SrMgZnSn2", "space_group": "P4/nmm", "property": "optical response and colour of a metal", "method": {"name": "r²SCAN", "program": "dft", "known_error": "In our tests on 21 metals, its reflectance near 633 nm missed the measured one by 4 percentage points in the median, but by 19 to 28 in copper, TiN and AuAl₂, and in an earlier test by 38 in VN."}, "notes": ["The spectrum is that of independent particles, without local fields or spin–orbit coupling. The free electrons' damping isn't calculated, but taken as 0.1 eV. The transitions between bands are smeared by 0.1 eV, and their lifetimes, which would smooth peaks and dips, are left out.", "A reflectance is a flat surface's at normal incidence, and the colour is that of its mirror reflection in daylight. They and ε are means over polarisations. The film is free-standing and has that mean ε, and the sunlight is AM1.5G. The sphere is far smaller than the wavelength, and a value for a range is a mean over photon energy. The dip is the lowest clear local minimum from 390 to 750 nm, and its place is only rough.", "The lowest plasmon is taken as the first energy at which ε₁ rises through zero with an ε₂ under 2, or under 5 if that zero is sharp. The strongest peak of energy loss can lie far higher. Over 8 eV ε₁ often grazes zero, so the plasmon can be many eV wide, and another zero could have counted. Its energy hasn't been tested against measurement."], "structure": {"origin_choice": 2, "cell": {"a": 4.703, "c": 11.764}, "sites": [["Sr", "2c", 0.25, 0.25, 0.2615], ["Mg", "2a", 0.75, 0.25, 0], ["Zn", "2c", 0.25, 0.25, 0.6316], ["Sn", "2b", 0.75, 0.25, 0.5], ["Sn", "2c", 0.25, 0.25, 0.8542]], "relaxed_in": "r²SCAN", "starting_structure": "a calculated one from the Open Quantum Materials Database"}, "values": {"unscreened_plasma_energy_of_free_electrons_eV": 4.34, "least_unscreened_plasma_energy_over_polarisations_eV": 1.19, "polarisation_of_plasmon_and_onset": "across c", "lowest_plasmon_eV": 11.95, "interband_onset_eV": null, "reflectance_percent": {"450 nm": 55, "550 nm": 53, "633 nm": 45, "650 nm": 45}, "permittivity_at_633_nm": {"ε1": 12, "ε2": 19}, "dip_in_reflectance": {"wavelength_nm": 700, "reflectance_percent": 44}, "interband_ε2": {"0.5 eV": 16, "0.75 eV": 11, "1 eV": 8.9, "1.25 eV": 8.7, "1.5 eV": 13, "2 eV": 19, "3 eV": 18, "5 eV": 5.0}, "colour_CIELAB": {"L*": 77, "a*": -4, "b*": -3, "C*": 5}, "sunlight_absorbed_by_an_opaque_piece_percent": 46, "daylight_through_a_10_nm_film_percent": 18, "width_of_hyperbolic_range_eV": 0.71, "absorption_of_a_small_sphere_in_water_um2_per_um3": {"400 to 700 nm": 11, "700 to 1350 nm": 7.2}, "mean_interband_ε2_from_800_to_2500_nm": 10}, "ground_state": {"method": "r²SCAN", "program": "dft", "energy_above_hull_meV_per_atom": 0, "magnetic_order": "none"}, "notes_on_the_results": {"notes": ["The free electrons' plasma energy is 4.34 eV (5.3 across c and 1.2 along c). The plasmon is given for light polarised across c, where the crystal conducts best. That polarisation's ε₁ first rises through zero at 1.37 eV, but with an ε₂ of 11 that is too damped to count as a plasmon. The lowest zero that is sharp, or has little loss, is the plasmon at 11.95 eV.", "Up to 8 eV, the mean ε₂ of the transitions between bands has a local peak of 26 at 2.3 eV. For light polarised across c, the ε₂ of the transitions between bands is already over 1 at 0.3 eV, the lowest energy that is looked at, so no onset is given. A clear window, in which it stays under 1 just above the plasmon, is looked for only where the plasmon lies under 5 eV.", "At 633 nm, by axis, ε is 8.7 + 12i across c and 19 + 31i along c. Depending on the polarisation, it reflects 40% across c and 56% along c, a contrast of 16 points.", "Between 0.5 and 5 eV, a small sphere of it in water absorbs with its most prominent peak at 1.30 eV, where its cross-section for each volume is 8.9 μm² per μm³ and ε is −2.0 + 11i for the polarisation that absorbs most. By 5 eV that cross-section has risen further, to 90. The sphere's plasmon needs ε₁ near −3.5 and a small ε₂.", "From 0.34 eV to 1.05 eV the crystal is hyperbolic: ε₁ is negative for one polarisation and positive for another, and in both larger in size than ε₂. The loss matters least at 0.86 eV, where ε is −25 + 14i across c and 19 + 10i along c. Its lower end is set by the positive ε₁, and just beyond it ε is 15 + 16i along c. Its upper end is set by the negative ε₁, and just beyond it ε is −11 + 11i across c."]}, "run_times": {"this_property": ["r²SCAN single point with independent-particle optics (10 atoms, 256 k-points, 128-point k-mesh for the optics, 144 bands, k·p interpolation between the k-points): 1.7 min on 4 vCPUs (AMD EPYC)."]}}